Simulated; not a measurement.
{"title": "On amorphous HfO₂ with 6.7 F per nm², one Hf atom takes 1 acac in exchange for the surface's halide", "sort": "ligand exchange", "process": "A model of a step in thermal atomic layer etching. Materials and reagents are varied systematically, so this pair needn't be a known or workable etch.", "surface": "amorphous HfO₂ with 6.7 F per nm². The reacting atom is one of the top Hf atoms, chosen for its bonds to F. As prepared it has 5 F and 1 O as neighbours, of which 1 F is terminal. But the starting surface here is a rebuilt form that a search found, 0.21 eV below the prepared one in r²SCAN+rVV10, in which the Hf atom has 5 F and 1 O as neighbours. An O and an F beside that atom have traded sites.", "notation": "Each energy is that of its equation's right side less the left, so it's negative where energy is released. What isn't in square brackets is a gas. acac is acetylacetonate.", "series": [{"series": "On fluorides and fluorinated surfaces, a metal atom takes 1 acac in exchange for the surface's halide", "what_changes": "the surface", "here": "amorphous HfO₂ with 6.7 F per nm²"}, {"series": "On surfaces of HfO₂ that end in a halide, a metal atom takes 1 acac in exchange for the surface's halide", "what_changes": "the face or the site", "here": "amorphous HfO₂ with 6.7 F per nm²"}, {"series": "On amorphous HfO₂ with 6.7 F per nm², one Hf atom takes 1 of an anionic ligand in exchange for the surface's halide", "what_changes": "the ligand", "here": "acac"}, {"series": "On amorphous HfO₂ with 6.7 F per nm², one Hf atom takes one acac after another", "what_changes": "their number", "here": 1}], "method": {"slab": "The slab was cut from a glass that the learned potential PET-MAD-S 1.6 quenched from the melt, and that r²SCAN+rVV10 relaxed to zero stress. Its lower part is held, and carries three split water molecules. That potential placed the water, and annealed the slab, and r²SCAN+rVV10 then chose among several forms. The top's F atoms took the places of the hydroxyls from four split water molecules. For this record DFT relaxed all but the 49 held atoms of the slab's 97 (Hf₂₈H₆O₅₅F₈), in a periodic cell of 11.05 by 10.82 Å at 92° (1.19 nm²) that is 32.5 Å high.", "dft": "Plane-wave PAW DFT in our DFT code, with a cutoff of 570 eV (around which the plane waves fade out), the Γ point alone, Gaussian smearing of 0.02 eV and a dipole correction. Each gas is one molecule in a box, at the same cutoff. Structures were converged on r²SCAN+rVV10's own forces, to 0.03 eV/Å unless a doubt says otherwise, by our optimiser, in which a learned potential only chooses the next point. Each energy is then a single point with a search for lower electronic states, magnetic ones included. The values in HSE06-D3(BJ), rev-vdW-DF2, RPBE and ωB97M-V are such single points on r²SCAN+rVV10's structures, and not those methods' own minima or saddles. RPBE has no dispersion term, so can put a state that dispersion binds, as it does a large adsorbed molecule, far too high.", "search": "Each changed surface was searched with the potential PET-MAD-S 1.6, learned from r²SCAN without spin, with D3(BJ) added, in 144 to 528 relaxations from random starts, short hot dynamics, ligands placed anew and hops of anions. Only forms in which every ligand is whole and bonded to the reacting atom, and no other metal atom has moved by over 1.6 Å, were counted. Those counts include a deeper search, from new starts and with more moves of anions, for the surface without its Hf atom and 4 F. The vacancy was also searched without the limit on moves, which gained 0.1 eV at most. More starts were then made from these states' forms and their relatives' (with other ligands, or more or fewer, on this slab or a like one), and most were first relaxed and ranked with a second learned potential. Such a start led DFT to the given form of [the starting surface] and [the surface with 1 acac on its Hf atom and 1 F fewer]. This record's counts and times leave out that ranking, and the starts that weren't kept. Molecules' shapes and spins were searched with the learned potential OrbMol-v2. DFT relaxed the lowest one or few of each, and its own lowest is given. A lower form may exist."}, "known_errors": ["This sort missed our check against the temperatures at which chlorosilanes and TiCl₄ begin to etch fluoride powders, which tests only an order. Over 17 cases, the energy of an atom's whole removal from one flat face in r²SCAN+rVV10 put 28 of 38 like pairs (74%) in the measured order, where the mark was 75% and chance gives 50%. Those cases rest on seven slabs, and no other ligand or sort of surface was tested.", "A search with twice the effort and another seed led DFT to a form of one of the changed surfaces over 0.1 eV lower in 11 of 46 repeated cases (by up to 1.33 eV). Those repeats were made without any deeper search. On halides, slabs with 1.5 to 2.1 times the atoms changed 12 cases' energies by 0.076 eV on average (2.1% of their mean size), and by at most 0.22. VASP, on the same structures and where it found the same total moments, changed 26 cases' energies by 0.035 eV on average (1.3% of their mean size), and by at most 0.18. A finer k-mesh changed 24 cases' energies by 0.007 eV on average (0.2% of their mean size), and by at most 0.08.", "With two or more ligands on the atom, one search alone can miss a far lower form. ", "Molecules and crystals passed our check of the changes between like cases, against measured or tabulated enthalpies, which include the vibrations that these energies lack. r²SCAN+rVV10's mean errors, with their shares of the enthalpies' mean size, were 0.17 eV (5%) for 19 sublimations of halides, 0.10 eV (9%) for 13 gaseous dimers and adducts, 0.31 eV (33%) for 9 gas reactions that each exchange two to four F for Cl (half of it from InF₃ alone) and 0.33 eV (35%) for 4 reactions that form gaseous acetylacetonates. In the first two groups its values mostly lie above the enthalpies. On r²SCAN+rVV10's structures the four shares were 4, 8, 50 and 52% in HSE06-D3(BJ); 11, 10, 39 and 46% in rev-vdW-DF2; 43, 42, 41 and 53% in RPBE; 4, 5, 35 and 24% in ωB97M-V.", "Energies are electronic ones, extrapolated to no smearing, with no zero-point, thermal or entropy terms and no spin–orbit coupling. They hold for this slab and coverage, and the slab's size wasn't varied for this case.", "These are differences between minima. No barrier was calculated, nor any decomposition of the ligands, and each gas is the one written molecule, though some would condense or form larger ones."], "doubts": ["This is one patch of 1.2 nm² of one glass, whose sites differ from each other and from other patches'."], "values": [{"quantity": "energy to take up the last ligand from its acid", "definition": "[the starting surface] + Hacac → [the surface with 1 acac on its Hf atom and 1 F fewer] + HF", "eV": {"r²SCAN+rVV10": -0.43, "HSE06-D3(BJ)": -0.4, "rev-vdW-DF2": -0.13, "ωB97M-V": -0.55}}, {"quantity": "energy for the atom to leave with its ligands", "definition": "[the surface with 1 acac on its Hf atom and 1 F fewer] → [the surface without its Hf atom and 4 F] + HfF₃(acac)", "eV": {"r²SCAN+rVV10": 4.66, "HSE06-D3(BJ)": 4.37, "rev-vdW-DF2": 3.59, "ωB97M-V": 4.83}}, {"quantity": "energy for the atom to leave as its plain halide", "definition": "[the starting surface] → [the surface without its Hf atom and 4 F] + HfF₄", "eV": {"r²SCAN+rVV10": 4.53, "HSE06-D3(BJ)": 4.27, "rev-vdW-DF2": 3.63, "RPBE": 1.97, "ωB97M-V": 4.66}, "agreement": "The 4 methods with dispersion agree on the sign, and span 1.03 eV, or 23% of r²SCAN+rVV10's value. RPBE, without dispersion, has the same sign as r²SCAN+rVV10."}, {"quantity": "energy of the whole removal from this site", "definition": "[the starting surface] + Hacac → [the surface without its Hf atom and 4 F] + HfF₃(acac) + HF", "eV": {"r²SCAN+rVV10": 4.23, "HSE06-D3(BJ)": 3.97, "rev-vdW-DF2": 3.46, "RPBE": 2.02, "ωB97M-V": 4.28}, "agreement": "The 4 methods with dispersion agree on the sign, and span 0.82 eV, or 19% of r²SCAN+rVV10's value. RPBE, without dispersion, has the same sign as r²SCAN+rVV10."}, {"quantity": "energy to take up the last ligand from another reagent", "definition": "[the starting surface] + Sn(acac)₂ → [the surface with 1 acac on its Hf atom and 1 F fewer] + SnF(acac)", "eV": {"r²SCAN+rVV10": -0.66, "HSE06-D3(BJ)": -0.63, "rev-vdW-DF2": -0.39, "ωB97M-V": -0.7}}, {"quantity": "energy of the whole removal from this site by that reagent", "definition": "[the starting surface] + Sn(acac)₂ → [the surface without its Hf atom and 4 F] + HfF₃(acac) + SnF(acac)", "eV": {"r²SCAN+rVV10": 4.0, "HSE06-D3(BJ)": 3.74, "rev-vdW-DF2": 3.2, "RPBE": 1.45, "ωB97M-V": 4.14}, "agreement": "The 4 methods with dispersion agree on the sign, and span 0.94 eV, or 23% of r²SCAN+rVV10's value. RPBE, without dispersion, has the same sign as r²SCAN+rVV10."}], "notes": ["In the search for the surface with 1 acac on its Hf atom and 1 F fewer, the learned potential met a form 0.14 eV below the given one, in which a ligand was no longer bonded to the reacting atom, and which DFT didn't calculate. That form was passed over, so the state may be metastable.", "With 1 acac, 1 of the surface's own F has gone to a new site, and that state's energy includes this, on which the methods can differ much.", "Around the vacancy, 1 of the surface's own O has changed site. That state's energy includes this, on which the methods can differ much."], "states": {"about": "All of these are r²SCAN+rVV10's, unless a key names another method. An atom's number is its place in the cell, and a bonded neighbour is any atom within about 1.3 times the sum of the covalent radii. A slab's gap and edges are those of the whole thin slab at its k-points, surface states and underside included, so they aren't the material's own. Where a molecule has no bound empty level, its LUMO is a state of its box. The dipole is the whole cell's, and is positive where its positive end is on top. Numbers differ from state to state. Positions are those of the reacting atom, its ligands and their bonded neighbours, or of the atoms around a vacancy, with the vacuum along +z.", "each": [{"state": "the starting surface", "formula": "Hf₂₈H₆O₅₅F₈", "other_starts_relaxed_by_dft_lie_higher_by_eV": [0.21], "bonded_neighbours_Å": {"Hf55": "F97 1.88, F72 2.07, F94 2.12, F96 2.16, F95 2.20, O81 1.94"}, "bonds_that_tie_it_to_the_surface_Å": {"Hf55": [1.94, 2.07, 2.12, 2.16, 2.2]}, "bader_charges_e": {"Hf55": 2.83}, "gap_eV": {"r²SCAN+rVV10": 4.42, "HSE06-D3(BJ)": 5.53}, "band_edges_from_the_vacuum_eV": {"r²SCAN+rVV10": {"highest_filled": -7.47, "lowest_empty": -3.05}, "HSE06-D3(BJ)": {"highest_filled": -8.19, "lowest_empty": -2.66}}, "dipole_e_Å": -0.63, "positions_Å": "Hf55 4.42 5.08 17.03; F72 5.22 3.18 17.17; O81 6.02 6.02 16.47; F94 3.00 6.65 17.15; F95 2.74 3.65 16.98; F96 3.51 5.46 15.11; F97 4.49 5.29 18.90"}, {"state": "the surface with 1 acac on its Hf atom and 1 F fewer", "formula": "Hf₂₈C₅H₁₃O₅₇F₇", "other_starts_relaxed_by_dft_lie_higher_by_eV": [0.2, 0.24, 0.24, 0.27], "bonded_neighbours_Å": {"Hf55": "O81 1.94, O103 2.24, O44 2.25, O51 2.25, F72 1.98, F96 2.06, F94 2.24"}, "bonds_that_tie_it_to_the_surface_Å": {"Hf55": [1.94, 1.98, 2.06, 2.24, 2.25, 2.25]}, "ligands'_bonds_to_metal_atoms_Å": ["acac: O97–Hf79 2.12, O103–Hf55 2.24, O103–Hf79 2.30"], "rise_from_its_starting_place_Å": -1.08, "bader_charges_e": {"Hf55": 2.77, "O97": -1.26, "O103": -1.28, "sum over the ligands": -0.64}, "gap_eV": {"r²SCAN+rVV10": 3.41, "HSE06-D3(BJ)": 4.48}, "band_edges_from_the_vacuum_eV": {"r²SCAN+rVV10": {"highest_filled": -6.29, "lowest_empty": -2.88}, "HSE06-D3(BJ)": {"highest_filled": -7.01, "lowest_empty": -2.53}}, "dipole_e_Å": 0.08, "positions_Å": "O44 5.68 4.33 13.97; O51 3.84 2.92 15.04; Hf55 4.73 4.77 15.95; F72 5.68 3.33 16.92; Hf79 1.80 3.13 15.29; O81 6.14 6.04 16.37; F94 3.45 6.44 16.72; F96 3.38 5.45 14.55; O97 0.59 2.65 16.97; C98 0.54 2.88 18.21; C99 -0.67 2.38 18.93; C100 1.56 3.54 18.92; C101 2.75 3.98 18.37; C102 3.84 4.51 19.23; O103 3.01 3.91 17.10; H104 -1.57 2.71 18.41; H105 -0.69 2.67 19.97; H106 -0.69 1.29 18.85; H107 1.44 3.64 19.99; H108 4.22 5.46 18.83; H109 4.65 3.78 19.22; H110 3.51 4.67 20.25"}, {"state": "Hacac", "formula": "C₅H₈O₂", "bonded_neighbours_Å": {"H1": "O8 1.03"}, "bader_charges_e": {"H1": 0.65, "O8": -1.2}}, {"state": "HF", "formula": "HF", "bonded_neighbours_Å": {"H1": "F2 0.92"}, "bader_charges_e": {"H1": 0.72, "F2": -0.72}}, {"state": "the surface without its Hf atom and 4 F", "formula": "Hf₂₇H₆O₅₅F₄", "other_starts_relaxed_by_dft_lie_higher_by_eV": [0.21, 0.35, 0.42], "bonded_neighbours_Å": {"F92": "Hf82 1.91", "Hf82": "F92 1.91, O81 1.96, O67 1.99, O76 2.11, O54 2.18", "Hf77": "O23 2.00, O51 2.01, O73 2.07, O76 2.15, O53 2.24, O64 2.26", "Hf72": "O23 1.98, O57 1.99, O51 2.07, O65 2.08, F80 2.23, F75 2.34", "Hf70": "F69 1.89, O55 2.01, O78 2.05, O60 2.07, O66 2.11", "Hf24": "O44 2.00, O64 2.01, O25 2.02, O51 2.08, O10 2.11, O79 2.23", "O79": "Hf48 1.99, Hf38 2.20, Hf24 2.23", "Hf38": "O34 1.99, O29 2.05, O10 2.09, O55 2.13, O79 2.20, O83 2.29, O44 2.34"}, "gap_eV": {"r²SCAN+rVV10": 4.35, "HSE06-D3(BJ)": 5.45}, "dipole_e_Å": -0.44, "positions_Å": "Hf24 4.00 3.95 12.77; Hf38 6.21 5.76 11.69; Hf70 7.59 6.55 15.21; Hf72 4.60 1.57 15.97; Hf77 2.01 3.12 15.26; O79 4.14 6.14 12.36; Hf82 1.89 7.03 15.51; F92 3.17 6.84 16.91"}, {"state": "HfF₃(acac)", "formula": "HfC₅H₇O₂F₃", "bonded_neighbours_Å": {"Hf1": "F2 1.90, F3 1.90, F4 1.91, O5 2.08, O11 2.13"}, "bader_charges_e": {"Hf1": 2.79, "F2": -0.71, "F3": -0.71, "F4": -0.72, "O5": -1.26, "O11": -1.26}, "homo_lumo_gap_eV": {"r²SCAN+rVV10": 3.88, "HSE06-D3(BJ)": 4.7}, "positions_Å": "Hf1 11.36 8.15 9.77; F2 11.71 8.98 11.44; F3 11.84 6.32 9.69; F4 12.80 8.89 8.75; O5 10.11 9.02 8.35; C6 8.85 9.11 8.13; C7 8.46 9.88 6.92; C8 7.89 8.52 8.95; C9 8.22 7.79 10.10; C10 7.16 7.18 10.95; O11 9.42 7.60 10.47; H12 7.38 9.93 6.78; H13 8.92 9.43 6.04; H14 8.86 10.89 7.00; H15 6.85 8.64 8.69; H16 7.24 7.60 11.96; H17 7.35 6.11 11.04; H18 6.16 7.35 10.56"}, {"state": "HfF₄", "formula": "HfF₄", "bonded_neighbours_Å": {"Hf1": "F5 1.89, F2 1.89, F4 1.89, F3 1.89"}, "bader_charges_e": {"Hf1": 2.78, "F5": -0.69}}, {"state": "Sn(acac)₂", "formula": "SnC₁₀H₁₄O₄", "bonded_neighbours_Å": {"Sn1": "O8 2.15, O22 2.15, O2 2.26, O16 2.26"}, "bader_charges_e": {"Sn1": 1.45}}, {"state": "SnF(acac)", "formula": "SnC₅H₇O₂F", "bonded_neighbours_Å": {"Sn1": "F2 1.96, O9 2.13, O3 2.13"}, "bader_charges_e": {"Sn1": 1.44, "F2": -0.76}}]}, "run_times": ["r²SCAN+rVV10 relaxation in our DFT code, with the learned potential PET-MAD choosing the steps, 17 runs (92 to 110 atoms): 44 to 207 s each on 16 vCPUs (AMD EPYC, AMD EPYC 9755, Intel Xeon).", "r²SCAN+rVV10 single point in our DFT code, with a search for lower electronic states, 17 runs (92 to 110 atoms): 86 to 297 s each on 16 vCPUs (AMD EPYC, AMD EPYC 9755).", "search for low forms with the learned potential PET-MAD and D3(BJ), 4 runs (92 to 110 atoms): 970 to 3,118 s each on 16 vCPUs (AMD EPYC, Intel Xeon).", "search for low forms with the learned potential PET-MAD and D3(BJ), 2 runs (92 to 97 atoms): 1,340 to 1,864 s each on 32 vCPUs (AMD EPYC, Intel Xeon).", "rev-vdW-DF2 single point in our DFT code, with a search for lower electronic states, 4 runs (92 to 110 atoms): 72 to 150 s each on 16 vCPUs (AMD EPYC, AMD EPYC 9755, Intel Xeon 6975P-C).", "RPBE single point in our DFT code, with a search for lower electronic states, 4 runs (92 to 110 atoms): 41 to 106 s each on 16 vCPUs (AMD EPYC, AMD EPYC 9755, Intel Xeon 6975P-C).", "HSE06-D3(BJ) single point in our DFT code, with a search for lower electronic states, 2 runs (97 to 110 atoms): 20 to 22 s each on one H100.", "ωB97M-V single point in our DFT code, with a search for lower electronic states, 2 runs (97 to 110 atoms): 52 to 59 s each on one H100.", "search for a molecule's low forms with the learned potential OrbMol-v2, 6 runs (2 to 29 atoms): 16 to 932 s each on 8 vCPUs (AMD EPYC, Intel Xeon).", "r²SCAN+rVV10 relaxation of a molecule in our DFT code, with the learned potential OrbMol-v2 choosing the steps, 6 runs (2 to 29 atoms): 12 to 823 s each on 16 vCPUs (AMD EPYC).", "r²SCAN+rVV10 single point of a molecule in our DFT code, with a search for lower electronic states, 4 runs (2 to 16 atoms): 32 to 57 s each on 8 vCPUs (AMD EPYC).", "rev-vdW-DF2 single point of a molecule in our DFT code, with a search for lower electronic states, 4 runs (2 to 16 atoms): 18 to 34 s each on 8 vCPUs (AMD EPYC).", "RPBE single point of a molecule in our DFT code, with a search for lower electronic states, 4 runs (2 to 16 atoms): 9 to 20 s each on 8 vCPUs (AMD EPYC).", "HSE06-D3(BJ) single point of a molecule in our DFT code, with a search for lower electronic states, 5 runs (5 to 29 atoms): 11 to 19 s each on one H200.", "ωB97M-V single point of a molecule in our DFT code, with a search for lower electronic states, 4 runs (15 to 29 atoms): 21 to 31 s each on one H200.", "HSE06-D3(BJ) single point of a molecule in our DFT code, with a search for lower electronic states (2 atoms): 19 s on 8 vCPUs (AMD EPYC).", "ωB97M-V single point of a molecule in our DFT code, with a search for lower electronic states (2 atoms): 66 s on 8 vCPUs (AMD EPYC).", "HSE06-D3(BJ) single point in our DFT code, with a search for lower electronic states (92 atoms): 20 s on one H200.", "ωB97M-V single point in our DFT code, with a search for lower electronic states (92 atoms): 46 s on one H200.", "r²SCAN+rVV10 single point of a molecule in our DFT code, with a search for lower electronic states, 2 runs (18 to 29 atoms): 47 to 53 s each on 16 vCPUs (AMD EPYC).", "rev-vdW-DF2 single point of a molecule in our DFT code, with a search for lower electronic states, 2 runs (18 to 29 atoms): 28 to 32 s each on 16 vCPUs (AMD EPYC).", "RPBE single point of a molecule in our DFT code, with a search for lower electronic states, 2 runs (18 to 29 atoms): 17 to 19 s each on 16 vCPUs (AMD EPYC).", "ωB97M-V single point of a molecule in our DFT code, with a search for lower electronic states (5 atoms): 17 s on one H100.", "HSE06-D3(BJ) single point in our DFT code, with a search for lower electronic states (92 atoms): 822 s on 16 vCPUs (AMD EPYC 9755).", "ωB97M-V single point in our DFT code, with a search for lower electronic states (92 atoms): 2,588 s on 16 vCPUs (AMD EPYC)."]}